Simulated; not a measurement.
{"formula": "Eu3In2O7", "space_group": "Cmc2_1", "property": "electric field gradients and quadrupole couplings", "method": {"name": "r²SCAN", "program": "dft", "known_error": "In our tests on 74 crystals, none a known magnet or with a U, 83 quadrupole couplings lay typically 10% from the measured ones, but small ones can be far off, and in four salts with nearly degenerate d orbitals Fe's Mössbauer splittings were mostly 1.6 to 3 times too large."}, "notes": ["The gradients are for atoms at rest. Vzz is the tensor's principal value of largest size. A coupling is the size of eQVzz/h, for the isotope's tabulated quadrupole moment Q (Stone, IAEA, INDC(NDS)-0833, 2021). A site's number counts its element's sites in the structure's order.", "Spin–orbit coupling is left out, which can move the gradients at and beside Eu and In. In our tests it moved some heavy elements' by next to nothing, and Bi's in Bi₂Se₃ by over half.", "The gradients are those of the magnetic state, whose order, uneven filling of the orbitals or slight distortion can give a site a gradient or an asymmetry that the structure's symmetry forbids. Where it makes a site's atoms differ, the largest is given. An NQR line leaves out the hyperfine field of that order, which would split it.", "The remaining notes are on the crystal's structure and ground state.", "r²SCAN can make the volume of a compound of divalent Eu 5% too small. It also binds trivalent Eu too weakly, by about 0.6 eV for each Eu atom beyond its usual error, in our test against measurement.", "r²SCAN can choose the wrong magnetic order in a metal."], "caution": "Some of these results are doubtful; see the notes after them.", "structure": {"cell": {"a": 20.1, "b": 5.731, "c": 5.941}, "sites": [["Eu", "4a", 0, 0.2301, 0], ["Eu", "8b", 0.1893, 0.2405, 0.1201], ["In", "8b", 0.0997, 0.2574, 0.5595], ["O", "4a", 0, 0.3766, 0.6155], ["O", "8b", 0.0785, 0.0576, 0.2513], ["O", "8b", 0.1282, 0.4476, 0.8568], ["O", "8b", 0.2057, 0.144, 0.5123]], "relaxed_in": "r²SCAN", "starting_structure": "a guess, made by putting other elements into another crystal's structure, and relaxing or resizing it with learned potentials"}, "values": {"sites": {"Eu1": {"Vzz_1e21_V_per_m2": null}, "Eu2": {"Vzz_1e21_V_per_m2": null}, "In": {"Vzz_1e21_V_per_m2": 2.48, "asymmetry": 0.51, "Vzz_axis": "at 45° to its shortest bond (to O)", "isotope": "115In", "quadrupole_coupling_size_MHz": 46.2, "highest_NQR_line_MHz": 7.54}, "O1": {"Vzz_1e21_V_per_m2": 5.39, "asymmetry": 0.39, "isotope": "17O", "quadrupole_coupling_size_MHz": 3.34, "highest_NQR_line_MHz": 0.973}, "O2": {"Vzz_1e21_V_per_m2": 5.41, "asymmetry": 0.25, "isotope": "17O", "quadrupole_coupling_size_MHz": 3.35, "highest_NQR_line_MHz": 0.992}, "O3": {"Vzz_1e21_V_per_m2": 5.04, "asymmetry": 0.38, "isotope": "17O", "quadrupole_coupling_size_MHz": 3.12, "highest_NQR_line_MHz": 0.912}, "O4": {"Vzz_1e21_V_per_m2": 3.25, "asymmetry": 0.26, "isotope": "17O", "quadrupole_coupling_size_MHz": 2.01, "highest_NQR_line_MHz": 0.595}}}, "ground_state": {"method": "r²SCAN", "program": "dft", "energy_above_hull_meV_per_atom": 0, "magnetic_order": "ferromagnetic", "kind_of_order_is_decided_in_this_method": false}, "notes_on_the_results": {"notes": ["In 10²¹ V/m², Vzz comes out as −16.4 (asymmetry 0.47) at Eu1 and +11.4 (asymmetry 0.85) at Eu2. That isn't given as a value, since the f shell isn't half full, and this calculation can't be relied on for which of its orbitals are filled.", "By Löwdin's projections, In's p orbital along the axis of Vzz holds 0.40 electrons, and the two across it 0.42 each on average. These counts move charge from anions to cations, so they compare only between sites with like neighbours, and to about 0.03 electron. In our tests an imbalance of under 0.2 electron followed the gradient poorly.", "At O1, O2, O3 and O4, a coarser mesh of k-points may change the gradient by up to a quarter, or by 0.04 × 10²¹ V/m² where it is small.", "Where the asymmetry is near 1, Vzz's sign and axis say little.", "The remaining notes are on the crystal's structure and ground state.", "Its Eu has a moment of about 6 μB, which marks it as trivalent, or nearly so. The real trivalent ion has no moment in its ground state, since its orbital moment, which is left out here, cancels its spin. r²SCAN also puts its one empty majority-spin 4f level at or just above the Fermi level, which closes any real gap or makes it far too narrow.", "The magnetic order is undecided, since the lowest states are too close to rank with confidence.", "The ground state's Fermi level lies less than 0.1 eV above a gap of about 0.4 eV, with 2 electrons between them for every 24 atoms. r²SCAN puts europium's filled 4f states too high, which often closes a gap, and then makes its magnetic order unreliable. In that functional the crystal's electrons nearly fill whole bands, so the real one may well be a semiconductor."]}, "run_times": {"this_property": ["r²SCAN single point with electric field gradients, with its SCF unconverged (24 atoms, 576 k-points, spin-polarised): 29 min on 16 vCPUs (Intel Xeon).", "r²SCAN single point with electric field gradients, 2 runs (24 atoms, spin-polarised): 18 min (280 k-points) and 52 min (576 k-points) on 32 vCPUs (Intel Xeon).", "r²SCAN single point (24 atoms, 280 k-points, spin-polarised): 20 min on 32 vCPUs (Intel Xeon).", "Together these used 56 vCPU-hours."]}}